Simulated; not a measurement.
{"formula": "C12H22Br2", "space_group": "C2/c", "property": "band gap under pressure", "method": {"name": "r²SCAN+rVV10, from cells of slightly less and more volume with the shape and atoms relaxed, at 0 K", "program": "dft", "known_error": "In our tests of r²SCAN on nine mostly stiff crystals without moments, the gap's dE/d ln V was on average 1.0 eV from the measured one and its dE/dP 7 meV per GPa, though a soft crystal's error per GPa can be many times that."}, "notes": ["Its molecules, chains or layers are only weakly bound to one another, so the modulus, and any slope per GPa, is rough.", "The remaining notes are on the crystal's structure and ground state.", "In a crystal of molecules, the gap in r²SCAN+rVV10 was typically 35 to 45% narrower than by G₀W₀ in our tests."], "structure": {"cell": {"a": 15.582, "b": 7.186, "c": 10.995, "beta": 93.26}, "sites": [["C", "8f", 0.0866, 0.1361, 0.1497], ["C", "8f", 0.143, 0.0709, 0.4949], ["C", "8f", 0.1555, 0.4169, 0.0138], ["C", "8f", 0.1695, 0.0804, 0.0888], ["C", "8f", 0.2105, 0.2488, 0.0239], ["C", "8f", 0.2274, -0.0041, 0.1931], ["H", "8f", 0.0379, 0.1955, 0.0861], ["H", "8f", 0.0595, 0.0102, 0.1878], ["H", "8f", 0.099, 0.2338, 0.2249], ["H", "8f", 0.0975, 0.0154, 0.425], ["H", "8f", 0.1114, 0.1851, 0.5407], ["H", "8f", 0.1171, 0.441, 0.0915], ["H", "8f", 0.1887, 0.4574, 0.4913], ["H", "8f", 0.1878, 0.093, 0.7478], ["H", "8f", 0.1975, 0.1272, 0.4488], ["H", "8f", 0.22, 0.4106, 0.3362], ["H", "8f", 0.2447, 0.3956, 0.7475], ["Br", "8f", 0.0646, 0.3936, 0.8762]], "relaxed_in": "r²SCAN+rVV10", "starting_structure": "a measured one from the Crystallography Open Database"}, "values": {"gap_slope_with_pressure_meV_per_GPa": -157, "gap_slope_with_log_volume_eV": 1.93, "least_direct_gap_slope_with_log_volume_eV": 1.93, "hydrostatic_bulk_modulus_GPa": 12.3}, "ground_state": {"method": "r²SCAN+rVV10", "program": "dft", "energy_above_hull_meV_per_atom": 82, "band_gap_eV": 2.79, "magnetic_order": "none"}, "notes_on_the_results": {"notes": ["With 2% less and more volume (steps of 0.02 in ln V), and the shape and atoms relaxed, the pressure changes by +0.27 and −0.22 GPa, which is a bulk modulus of 12.3 GPa. Each 1% of volume changes a by 0.21%, b by 0.37% and c by 0.42%, and the angles too.", "The r²SCAN+rVV10 gap changes by −39 meV when squeezed and by +38 meV when stretched, so dE/d ln V is 1.93 eV and dE/dP is −157.5 meV per GPa.", "The gap stays direct, so the least direct gap has nearly the same slope.", "The remaining notes are on the crystal's structure and ground state.", "Its volume ends 5% smaller than in the measured structure from which it began. The calculation leaves out thermal and zero-point expansion."]}, "run_times": {"this_property": ["r²SCAN+rVV10 relaxation in a fixed cell, 7 runs (72 atoms, 72 k-points): from 21 s (1 step) to 1.9 min (7 steps) on 16 vCPUs (Intel Xeon), summing to 7.3 min.", "r²SCAN+rVV10 single point with band energies, 3 runs (72 atoms, bands at 26 k-points): from 10 s (24 k-points) to 18 s (16 k-points) on 16 vCPUs (Intel Xeon), summing to 45 s.", "Together these used 2.2 vCPU-hours."]}}